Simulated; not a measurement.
{"formula": "Cu3VS4", "space_group": "P-43m", "property": "point defect", "of": {"defect": "interstitial V"}, "method": {"name": "HSE06 supercell at one k-point, with the atoms held where r²SCAN left them after a search in PBEsol, and corrected for its size", "program": "VASP 6.6.1, with our DFT code for the band gap and the permittivities, and pydefect 0.10.1 for the correction", "known_error": "This sort of defect wasn't checked systematically, but donors' levels deeper than 0.1 eV were 0.3 eV from measured ones on average, and anion vacancies' 0.5 eV."}, "notes": ["Only its likeliest places were calculated, so a lower one may have been missed. Only the nearest neighbours are listed, so longer bonds may be left out.", "The remaining notes are on the crystal's structure and ground state.", "r²SCAN puts Cu's and Ag's filled d levels too high, so such a compound's gap is typically 0.6 to 1.1 eV too narrow, and can close."], "caution": "Some of these results are doubtful; see the notes after them.", "structure": {"cell": {"a": 5.375}, "sites": [["Cu", "3c", 0, 0.5, 0.5], ["V", "1b", 0.5, 0.5, 0.5], ["S", "4e", 0.2632, 0.2632, 0.2632]], "relaxed_in": "r²SCAN", "starting_structure": "a measured one from the Crystallography Open Database"}, "values": {"host_band_gap_eV": 2.04, "stable_charges": null, "transition_levels": [{"charges": "+2/+1", "above_valence_band_eV": null, "below_conduction_band_eV": null}, {"charges": "+1/0", "above_valence_band_eV": null, "below_conduction_band_eV": null}, {"charges": "0/-1", "above_valence_band_eV": null, "below_conduction_band_eV": null}]}, "ground_state": {"method": "r²SCAN", "program": "our DFT code", "energy_above_hull_meV_per_atom": 0, "magnetic_order": "none"}, "notes_on_the_results": {"notes": ["Charges from +3 to −1 were calculated, in a supercell of 64 atoms whose images lie 10.8 Å apart. There, at one mean-value k-point, away from Γ, VASP relaxed 26 defect structures with PBEsol, and then, with r²SCAN, the best at each charge that the defect held. A relaxation stops, often at its first step in the second functional, once it is predicted to gain under 4 meV more in the first or 8 meV in the second, and that gain is counted. One that runs out of steps may have up to 50 meV left. The size correction (after Kumagai and Oba) uses a static permittivity of 7.2.", "VASP then ran HSE06 on four of the defect's structures and on the perfect cell, with the atoms held. Those are the states that were stable in r²SCAN or might become so, and the hybrid hasn't tested any other charge. The valence-band top is the perfect cell's highest level, moved by r²SCAN's step from its k-point to the true top, and the gap of 2.0 eV is HSE06's by our DFT code.", "As the Fermi level rises through the gap, the defect's charge seems to go from +2 to +1, then 0, then −1. (+2/+1) isn't settled, and came out 0.57 eV above the valence-band top and 1.47 eV below the conduction-band bottom. (+1/0) isn't settled, and came out 0.94 eV above the valence-band top and 1.10 eV below the conduction-band bottom. (0/−1) isn't settled, and came out 1.26 eV above the valence-band top and 0.77 eV below the conduction-band bottom.", "Counting from the valence-band top, the study from r²SCAN's energies, in the same gap, has (+2/+1) at 0.57 eV; (+1/0) at 1.18 eV; (0/−1) at 1.97 eV.", "At a charge of +2, with three unpaired electrons and 88% of the atoms' spin on one V, it has 6 S at 2.50 to 2.92 Å, 3 Cu at 2.67 Å and 1 V at 2.82 Å. At a charge of +1, with four unpaired electrons and 65% of the atoms' spin on one V, it has 5 S at 2.42 to 2.90 Å, 3 Cu at 2.63 to 2.71 Å and 1 V at 2.90 Å. At a charge of 0, with five unpaired electrons and 51% of the atoms' spin on one V, it has 3 S at 2.40 Å and 3 Cu at 2.75 Å. At a charge of −1, with two unpaired electrons and 59% of the atoms' spin on two V, it has 6 S at 2.51 to 2.75 Å, 1 V at 2.55 Å and 3 Cu at 2.62 to 2.65 Å.", "At a charge of −1, HSE06 leaves a force of 1.3 eV/Å, net of any in the perfect cell, on an atom, so that state might gain up to some tenths of an eV by relaxing.", "Where V has a partly filled d or f shell, its levels are less sure, since its structures and spins are r²SCAN's, and a hybrid too can misplace such a shell. At a charge of −1 the host's own atoms have taken moments in the hybrid, which the runs without spin lack. That can make it far too stable, so these levels and energies can't be trusted."]}, "run_times": {"this_property": ["Our DFT code, r²SCAN single point (8 atoms, 54 k-points): 7 s on 4 vCPUs (AMD EPYC).", "Our DFT code, HSE06 single point with band energies (8 atoms, 5×5×5 k-mesh, bands at 4 k-points): 64 s on 16 vCPUs (AMD EPYC).", "Our DFT code, r²SCAN single point with band energies (8 atoms, 128 k-points, bands at 4 k-points): 7 s on 4 vCPUs (AMD EPYC).", "Our DFT code, r²SCAN DFPT Γ-point phonons, permittivity and Born charges with their ground state (8 atoms, 5×5×5 k-mesh, further k-points of its own for the field's response): 19 s on 16 vCPUs (AMD EPYC).", "pydefect, finite-size charge corrections, 31 runs: 2 to 4 s each on 4 vCPUs, summing to 73 s.", "Its runs, timed or not, include those on the perfect crystal, and the semilocal search for the defect's structures."]}}